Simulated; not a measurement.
{"formula": "NbRu2Ir", "space_group": "P4/mmm", "property": "surface energy and work function", "of": {"face": "(0 0 1)", "terminations": ["NbIr, with 2 Ru at 1.94 Å beneath it as cut", "2 Ru, with NbIr at 1.94 Å beneath it as cut"]}, "method": {"name": "r²SCAN on a slab", "program": "dft", "known_error": "In our r²SCAN tests, work functions were 0.2 eV too low on average and up to 0.7 (37 faces of 16 crystals), and five elements' mean surface energies within 21% of measurement; compounds' are untested."}, "notes": ["The surface stress is rough: in our test on one face of a metal, it went from 0.8 to 1.9 N/m with the mesh and the thickness.", "The cut breaks 26.6 Nb–Ru (2.74 Å) and 26.6 Ru–Ir (2.74 Å) bonds per nm², for the two new faces together.", "The slab's two sides differ, so its energy and stress are their means, and any pair of numbers is in the order of the terminations.", "The slab is bare and stoichiometric. A learned potential (PET-OMat) chose its cut and starting positions, from which r²SCAN relaxed it, with its middle held. A reconstruction may have been missed, and no other thickness was tried.", "The values leave out spin–orbit coupling."], "values": {"mean_surface_energy_J_per_m2": 3.16, "work_function_eV": [4.8, 4.53], "mean_tensile_surface_stress_averaged_over_directions_N_per_m": 3.1, "outer_atoms_move_out_from_slab_middle_A": [{"Nb": -0.12, "Ir": -0.05}, {"Ru": -0.07}]}, "structure": {"cell": {"a": 3.881, "c": 3.878}, "sites": [["Nb", "1a", 0, 0, 0], ["Ru", "2e", 0, 0.5, 0.5], ["Ir", "1c", 0.5, 0.5, 0]], "relaxed_in": "r²SCAN", "starting_structure": "a calculated one from the Open Quantum Materials Database", "slab": {"atoms": 16, "thickness_A": 15.5, "surface_cell": {"a": 3.88, "b": 3.88, "gamma": 90.0}}}, "ground_state": {"method": "r²SCAN", "program": "dft", "energy_above_hull_meV_per_atom": 7, "magnetic_order": "none"}, "run_times": {"this_property": ["The learned potential PET-OMat, first guess at the structure, which DFT may not use (4 atoms): 21 s on 4 vCPUs (Intel Xeon).", "The learned potential PET-OMat, screening and relaxations of candidate slabs, 3 runs (at most 112 atoms): from 22 s (1 face) to 83 s (13 faces) on 16 vCPUs, summing to 2.1 min.", "r²SCAN relaxation in a fixed cell, 3 runs (cell with vacuum): from 8 s (16 atoms, 100 k-points, 4 steps) to 39 s (28 atoms, 49 k-points, 5 steps) on 16 vCPUs, summing to 63 s.", "r²SCAN single point, 2 runs (cell with vacuum): 21 s (28 atoms, 100 k-points) and 53 s (16 atoms, 196 k-points) on 16 vCPUs.", "r²SCAN single point, 4 runs: from 29 s (4 atoms, 3,332 k-points) to 2.1 min (16 atoms, 196 k-points, cell with vacuum) on 4 vCPUs (Intel Xeon), summing to 5.0 min.", "Together these used 92 vCPU-minutes.", "These runs were for 3 cuts of its faces together."]}}